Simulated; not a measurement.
{"formula": "Ca4ZrN4", "space_group": "P-1", "property": "surface energy and band edges", "of": {"face": "(1 3 3)", "termination": "Ca4ZrN4, with Ca4ZrN4 at 1.74 Å beneath it as cut"}, "method": {"name": "r²SCAN on a slab, with HSE06 for the band edges that are marked so", "program": "dft", "known_error": "In our tests on ten faces, ionisation energies were on average 0.4 eV off in HSE06 and 0.8 in r²SCAN, and up to 1.1 and 1.7 too low (MgO), and seven faces' affinities 0.3 and 0.4 eV off on average, and up to 0.9 and 1.2; the surface energy is untested."}, "notes": ["The band edges are the crystal's own, and leave out the face's states in the gap.", "The cut breaks 13.7 Ca–N (2.37 to 2.63 Å) and 2.3 Zr–N (2.09 to 2.11 Å) bonds per nm², for the two new faces together.", "The slab is bare and stoichiometric. A learned potential (PET-OMat) chose its cut and starting positions, from which r²SCAN relaxed it, with its middle held. A reconstruction may have been missed.", "The remaining notes are on the crystal's structure and ground state.", "The gap in r²SCAN is typically 20 to 30% too narrow, by our tests."], "caution": "Some of these results are doubtful; see the notes after them.", "structure": {"cell": {"a": 6.119, "b": 6.119, "c": 9.286, "alpha": 84.52, "beta": 70.74, "gamma": 68.5}, "sites": [["Ca", "2i", 0.0379, 0.248, 0.4049], ["Ca", "2i", 0.2624, 0.2439, 0.9936], ["Ca", "2i", 0.3137, 0.7291, 0.8049], ["Ca", "2i", 0.4498, 0.263, 0.5743], ["Zr", "2i", 0.1074, 0.7202, 0.2348], ["N", "2i", 0.0761, 0.4883, 0.8019], ["N", "2i", 0.1853, 0.0139, 0.6154], ["N", "2i", 0.303, 0.5138, 0.3792], ["N", "2i", 0.3106, 0.8439, 0.0432]], "relaxed_in": "r²SCAN", "starting_structure": "a calculated one from the Materials Project", "slab": {"atoms": 162, "thickness_A": 15.7, "surface_cell": {"a": 10.62, "b": 17.09, "gamma": 75.0}}}, "values": {"surface_energy_J_per_m2": 1.46, "ionisation_energy_eV": 2.75, "electron_affinity_eV": 1.12, "ionisation_energy_hse06_eV": 3.03, "electron_affinity_hse06_eV": 0.88, "gap_at_face_eV": 0.16, "filled_surface_states_above_valence_top_eV": 0.35, "empty_surface_states_below_conduction_bottom_eV": 1.12, "tensile_surface_stress_averaged_over_directions_N_per_m": -0.3, "outer_atoms_move_out_from_slab_middle_A": {"N": {"least": -1.24, "greatest": -0.11}, "Ca": {"least": -0.31, "greatest": -0.01}, "Zr": -0.13}}, "ground_state": {"method": "r²SCAN", "program": "dft", "energy_above_hull_meV_per_atom": 0, "magnetic_order": "none"}, "notes_on_the_results": {"notes": ["Relaxing moves N atoms by up to 1.5 Å, so the values are of a face that has rearranged, and may no longer end as it was cut.", "The surface stress isn't converged with thickness: a thinner slab gives 0.0 N/m.", "Another cut of this face, which the learned potential puts about as low or lower, wasn't calculated to the end or failed a check."]}, "run_times": {"this_property": ["The learned potential PET-OMat, first guess at the structure, which DFT may not use (18 atoms): 9 s on 4 vCPUs (AMD EPYC).", "The learned potential PET-OMat, screening and relaxations of candidate slabs, 3 runs (at most 128 atoms): from 90 s (1 face) to 14 min (19 faces) on 16 vCPUs (AMD EPYC), summing to 18 min.", "r²SCAN relaxation in a fixed cell (54 atoms, 6 k-points, cell with vacuum, 6 steps): 32 s on 16 vCPUs (AMD EPYC).", "r²SCAN single point, 2 runs: 16 s (18 atoms, 40 k-points) and 42 s (54 atoms, 8 k-points, cell with vacuum) on 4 vCPUs.", "r²SCAN relaxation in a fixed cell, 10 runs (cell with vacuum): from 53 s (108 atoms, 2 k-points, 6 steps) to 10 min (162 atoms, 12 k-points, 8 steps) on 16 vCPUs (AMD EPYC), summing to 30 min.", "r²SCAN single point, 16 runs: from 13 s (18 atoms, 120 k-points) to 9.1 min (162 atoms, 24 k-points, cell with vacuum) on 16 vCPUs (AMD EPYC), summing to 29 min.", "r²SCAN single point with band energies, 5 runs (cell with vacuum): from 92 s (90 atoms, 8 k-points, bands at 17 k-points) to 12 min (162 atoms, 24 k-points, bands at 14 k-points) on 16 vCPUs (AMD EPYC), summing to 30 min.", "r²SCAN single point with band energies, 2 runs (18 atoms, bands at 1 k-point): 12 s (24 k-points) and 14 s (32 k-points) on 4 vCPUs (AMD EPYC).", "HSE06 single point (18 atoms, 32 k-points): 21 s on 16 vCPUs (AMD EPYC).", "HSE06 single point, 4 runs (cell with vacuum): from 63 s (54 atoms, 4 k-points) to 12 min (108 atoms, 4 k-points) on 16 vCPUs (AMD EPYC), summing to 20 min.", "Together these used 34 vCPU-hours.", "These runs were for 5 cuts of its faces together."]}}